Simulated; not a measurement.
{"formula": "ScCu6Ga4", "space_group": "P-6m2", "property": "relaxed structure and formation energy", "method": {"name": "r²SCAN", "program": "dft", "known_error": "On alloys and other crystals with few anions or none in our tests, it missed measured formation enthalpies by 0.05 eV per atom and volumes by 1.5% on average. Its competing phases and elements may have used any of our builds. Put on one zero, their energies agreed within 0.13 meV per atom in nine of ten, but about one magnetic run in fifty ended in another state."}, "notes": ["A learned potential took the relaxation's first steps, and DFT finished it. No distortion of lower symmetry was looked for, except any that an order of spins or orbitals brings, so the crystal may be unstable against one.", "The hull is built from a list of measured and predicted phases of these elements, in the same method. Most of those were relaxed by a learned potential and then loosely by DFT, which in a few left the potential's cell as it was.", "In our tests the cohesive energies of 22 transition metals missed by 0.4 eV per atom on average, and a compound carries its elements' errors in proportion.", "The states at the Fermi level are averaged over about 0.1 eV.", "A label such as Cu1 counts that element's sites, in the structure's order.", "The formation energy is relative to hcp Sc (ferromagnetic in r²SCAN, unlike the real metal; the moments lower that metal by about 40 meV per Sc atom), fcc Cu and α-Ga.", "Our list of phases has no other structure of this formula, so none was compared."], "values": {"formation_energy_eV_per_atom": -0.189, "energy_above_hull_meV_per_atom": 74, "cohesive_energy_eV_per_atom": 3.71, "band_gap_eV": 0.0, "states_at_fermi_level_per_eV_per_atom": 0.32, "unenhanced_sommerfeld_coefficient_mJ_per_K2_per_mol_of_atoms": 0.76, "density_g_per_cm3": 7.49, "volume_Å3_per_atom": 14.22, "magnetic_order": "none", "dimensions_of_bonding": 3, "is_polar": false, "nearest_neighbours_Å": {"Cu–Ga": 2.36, "Sc–Ga": 2.97}, "neighbours": {"Sc": "6 Ga at 2.97 Å and 12 Cu (6 at 3.13 and 6 at 3.44 Å)", "Cu1": "5 Ga (1 at 2.44 and 4 at 2.52 Å), 6 Cu (2 at 2.60 and 4 at 2.88 Å) and 2 Sc at 3.44 Å", "Cu2": "4 Ga (2 at 2.36 and 2 at 2.44 Å), 6 Cu (2 at 2.56 and 4 at 2.88 Å) and 2 Sc at 3.13 Å [distorted cuboctahedron]", "Ga1": "9 Cu at 2.44 Å", "Ga2": "6 Cu (2 at 2.36 and 4 at 2.52 Å), 2 Ga at 2.92 Å and 2 Sc at 2.97 Å"}, "shortest_distances_of_other_pairs_Å": {"Sc–Sc": 3.89}, "lowest_mixture_of_other_formulas": [{"formula": "Cu3Ga", "space_group": "P6_3/mmc", "share_of_atoms": 0.5, "formation_energy_eV_per_atom": -0.105, "structure_is_from": "the Materials Project"}, {"formula": "ScCu6Ga6", "space_group": "Immm", "share_of_atoms": 0.295, "formation_energy_eV_per_atom": -0.277, "structure_is_from": "Alexandria"}, {"formula": "Sc2CuGa3", "space_group": "P3m1", "share_of_atoms": 0.204, "formation_energy_eV_per_atom": -0.629, "structure_is_by_analogy": true}], "energy_above_that_mixture_meV_per_atom": 74}, "structure": {"cell": {"a": 6.816, "c": 3.887}, "sites": [["Sc", "1a", 0, 0, 0], ["Cu", "3j", 0.5397, 0.4603, 0], ["Cu", "3k", 0.2081, 0.7919, 0.5], ["Ga", "1c", "1/3", "2/3", 0], ["Ga", "3k", 0.8095, 0.1905, 0.5]], "relaxed_in": "r²SCAN", "before_relaxation": {"source": "a calculated one from the Alexandria database", "space_group": "P-6m2", "cell": {"a": 6.877, "c": 3.962}, "sites": [["Sc", "1a", 0, 0, 0], ["Cu", "3j", 0.54, 0.46, 0], ["Cu", "3k", 0.2083, 0.7917, 0.5], ["Ga", "1c", "1/3", "2/3", 0], ["Ga", "3k", 0.8093, 0.1907, 0.5]]}}, "notes_on_the_results": {"notes": ["No lower state came from starting with parallel or opposed spins."]}, "run_times": {"relaxation_and_ground_state": ["The learned potential PET-MAD, first guess at the structure, which DFT may not use (11 atoms): 16 s on 4 vCPUs (AMD EPYC).", "r²SCAN single point, 10 runs: from 14 s (11 atoms, 225 k-points, light settings) to 60 s (22 atoms, 5×5×5 k-mesh, spin-polarised, light settings) on 4 vCPUs (Intel Xeon), summing to 4.0 min.", "r²SCAN single point, 2 runs (22 atoms, spin-polarised, light settings): 33 s (180 k-points) and 46 s (162 k-points) on 16 vCPUs (Intel Xeon).", "r²SCAN relaxation (11 atoms, 360 k-points, 5 steps): 9 s on 16 vCPUs (Intel Xeon).", "r²SCAN single point with band energies (11 atoms, 360 k-points, bands at 144 k-points): 18 s on 16 vCPUs (Intel Xeon).", "Together these used 46 vCPU-minutes."]}}